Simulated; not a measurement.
{"formula": "C20H24N2O6S2", "space_group": "P-1", "property": "band gap", "method": {"name": "HSE06, without phonons or spin–orbit coupling, but for the values that name the coupling", "program": "dft", "known_error": "In our tests on crystals of molecules or rare-gas atoms, HSE06's gap was 2 to 4.6 eV narrower than our G₀W₀'s and 3.8 narrower than one measured band gap, though 0.3 above one edge of absorption."}, "notes": ["Coordinates of k are in the reciprocal axes of the conventional cell."], "structure": {"cell": {"a": 5.834, "b": 8.524, "c": 9.868, "alpha": 90.05, "beta": 92.14, "gamma": 96.8}, "sites": [["C", "2i", 0.1183, 0.3002, 0.0322], ["C", "2i", 0.1053, 0.8804, 0.179], ["C", "2i", 0.1132, 0.4809, 0.5333], ["C", "2i", 0.1076, 0.7726, 0.9552], ["C", "2i", 0.1216, 0.1869, 0.8067], ["C", "2i", 0.2305, 0.278, 0.912], ["C", "2i", 0.2213, 0.8612, 0.0607], ["C", "2i", 0.236, 0.4024, 0.1434], ["C", "2i", 0.2817, 0.6284, 0.568], ["C", "2i", 0.3344, 0.7261, 0.4434], ["H", "2i", 0.0808, 0.4167, 0.628], ["H", "2i", 0.1446, 0.8952, 0.5204], ["H", "2i", 0.1754, 0.3634, 0.2422], ["H", "2i", 0.196, 0.4026, 0.4678], ["H", "2i", 0.1965, 0.7602, 0.8619], ["H", "2i", 0.2141, 0.1695, 0.7158], ["H", "2i", 0.2012, 0.525, 0.1307], ["H", "2i", 0.2111, 0.6994, 0.6446], ["H", "2i", 0.4062, 0.3319, 0.8999], ["H", "2i", 0.3981, 0.9139, 0.0528], ["H", "2i", 0.4231, 0.402, 0.144], ["H", "2i", 0.4435, 0.5919, 0.609], ["O", "2i", 0.1, 0.1065, 0.3594], ["O", "2i", 0.4379, 0.6828, 0.3478], ["O", "2i", 0.4769, 0.0475, 0.2763], ["N", "2i", 0.2468, 0.8698, 0.4434], ["S", "2i", 0.2457, 0.9926, 0.3127]], "relaxed_in": "r²SCAN+rVV10", "starting_structure": "a measured one from the Crystallography Open Database"}, "values": {"band_gap_eV": 4.86, "gap_type": "direct", "valence_top_at": "zone-boundary point k = (0.5, 0, 0)", "conduction_bottom_at": "zone-boundary point k = (0.5, 0, 0)", "least_direct_gap_eV": 4.86, "band_gap_with_spin_orbit_eV": 4.86}, "ground_state": {"method": "r²SCAN+rVV10", "program": "dft", "energy_above_hull_meV_per_atom": 187, "band_gap_eV": 4.05, "magnetic_order": "none"}, "notes_on_the_results": {"notes": ["Spin–orbit coupling doesn't change the gap in r²SCAN on this structure, and so is taken not to change HSE06's.", "The remaining notes are on the crystal's structure and ground state.", "Its volume ends 8% smaller than in the measured structure from which it began. The calculation leaves out thermal and zero-point expansion."]}, "run_times": {"this_property": ["HSE06 single point with band energies (54 atoms, 12 k-points, bands at 4 k-points): 16 s on 16 vCPUs (AMD EPYC).", "r²SCAN single point, 2 runs (54 atoms): 7 s (24 k-points) and 15 s (84 k-points) on 16 vCPUs (AMD EPYC).", "r²SCAN single point with band energies, 2 runs (54 atoms, 24 k-points): 17 s (bands at 47 k-points) and 19 s (bands at 85 k-points) on 16 vCPUs (AMD EPYC).", "r²SCAN+SOC single point with band energies (54 atoms, 24 k-points, with a search for the band edges over many further k-points): 25 s on 16 vCPUs (Intel Xeon).", "Together these used 26 vCPU-minutes.", "Of these, the runs added for a study of the band edges with spin–orbit coupling (methods run: r²SCAN, r²SCAN+SOC) used 22 vCPU-minutes.", "A calculation may also rest on runs that weren't added for it."]}}